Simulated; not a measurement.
{"formula": "DyGa3", "space_group": "R-3m", "property": "relaxed structure and formation energy", "method": {"name": "r²SCAN", "program": "our DFT code", "known_error": "On compounds of trivalent lanthanides with 4f in the core in our tests, it missed measured volumes by 1.5% and five formation enthalpies by 0.1 eV per atom on average. Its competing phases and elements may have used one too. Put on one zero, their energies agreed within 0.13 meV per atom in nine of ten, but about one magnetic run in fifty ended in another state."}, "notes": ["A learned potential took the relaxation's first steps, and DFT finished it. No distortion of lower symmetry was looked for, except any that an order of spins or orbitals brings, so the crystal may be unstable against one.", "The hull is built from a list of measured and predicted phases of these elements, in the same method. Most of those were relaxed by a learned potential and then loosely by DFT, which in a few left the potential's cell as it was.", "The states at the Fermi level are averaged over about 0.1 eV.", "A label such as Dy1 counts that element's sites, in the structure's order.", "The relaxed crystal is itself among the listed phases, one from the Materials Project.", "Dy is calculated as trivalent, with its 4f electrons held in the core, so their moment and levels are left out. Its PAW file is pslibrary's, regenerated with an added f projector that was set by agreement with VASP.", "Holding 4f in the core leaves false steps in formation energy from one lanthanide to the next. The energy above the hull mostly cancels these steps. A frozen 4f shell overstates the lanthanides' contraction."], "caution": "Some of these results are doubtful; see the notes after them.", "values": {"formation_energy_eV_per_atom": -0.58, "energy_above_hull_meV_per_atom": 10, "band_gap_eV": 0.0, "states_at_fermi_level_per_eV_per_atom": 0.27, "unenhanced_sommerfeld_coefficient_mJ_per_K2_per_mol_of_atoms": 0.63, "density_g_per_cm3": 8.17, "volume_Å3_per_atom": 18.89, "magnetic_order_without_4f_moments": "none", "dimensions_of_bonding": 3, "is_polar": false, "nearest_neighbours_Å": {"Ga–Ga": 2.62, "Dy–Ga": 2.96}, "neighbours": {"Dy1": "12 Ga (3 at 2.97, 3 at 3.01 and 6 at 3.11 Å) [anticuboctahedron]", "Dy2": "12 Ga (3 at 2.96, 3 at 3.02 and 6 at 3.09 Å) [cuboctahedron]", "Ga1": "6 Ga (2 at 2.62 and 4 at 2.81 Å) and 4 Dy (1 at 2.96, 1 at 2.97 and 2 at 3.11 Å)", "Ga2": "8 Ga at 2.81 to 3.19 Å and 4 Dy (1 at 3.01, 1 at 3.02 and 2 at 3.09 Å) [cuboctahedron]"}, "lowest_mixture_of_other_formulas": [{"formula": "DyGa2", "space_group": "P6/mmm", "share_of_atoms": 0.562, "formation_energy_eV_per_atom": -0.769, "structure_is_from": "the Materials Project"}, {"formula": "DyGa6", "space_group": "P4/nbm", "share_of_atoms": 0.438, "formation_energy_eV_per_atom": -0.347, "structure_is_from": "the Materials Project"}], "energy_above_that_mixture_meV_per_atom": 5}, "measured": ["The measured magnetic order is antiferromagnetic, collinear, with k = (1/2, 0, 1/2), at 3.5 K, by neutron diffraction, on a powder (Cong et al., Journal of Alloys and Compounds, 2022). The calculation holds the 4f electrons of Dy in the core, and so leaves out their moments.", "The measured Néel temperature is about 7.2 K (Cong et al., Journal of Alloys and Compounds, 2022). The calculation holds the 4f electrons of Dy in the core, and so leaves out their moments.", "The measured direction of the moments is in the basal plane, perpendicular to b, at 3.5 K, by neutron diffraction, on a powder (Cong et al., Journal of Alloys and Compounds, 2022). The calculation holds the 4f electrons of Dy in the core, and so leaves out their moments.", "A real order can be non-collinear, or repeat over a longer distance than any of the few arrangements that are calculated.", "Measured on DyGa3 (Pm-3m): volume 19.48 Å³/atom (diffraction)."], "structure": {"cell": {"a": 6.181, "c": 27.403}, "sites": [["Dy", "6c", 0, 0, 0.1316], ["Dy", "6c", 0, 0, 0.2879], ["Ga", "18h", 0.1412, 0.8588, 0.4567], ["Ga", "18h", 0.1611, 0.8389, 0.0416]], "relaxed_in": "r²SCAN", "before_relaxation": {"source": "a calculated one from the Materials Project", "space_group": "R-3m", "cell": {"a": 6.181, "c": 27.425}, "sites": [["Dy", "6c", 0, 0, 0.1315], ["Dy", "6c", 0, 0, 0.2877], ["Ga", "18h", 0.1413, 0.8587, 0.4567], ["Ga", "18h", 0.1617, 0.8383, 0.0417]]}}, "notes_on_the_results": {"notes": ["The formation energy is relative to hcp Dy (taken without spin, though weak 5d moments would lower that metal by about 20 meV per atom in r²SCAN with 4f frozen) and α-Ga.", "The crystal lies 10 meV per atom above another structure of this formula, one from the Materials Project in space group P6_3/mmc. That structure has a formation energy of −0.590 eV per atom and 18.9 Å³ per atom, and is listed with 8 atoms in its primitive cell. On its own mesh of k-points, that structure's gap is zero in r²SCAN.", "No moments survive from a start with parallel spins.", "Its electrons could fill whole bands, but these overlap the next by at least 0.99 eV."]}, "run_times": {"relaxation_and_ground_state": ["Our DFT code, r²SCAN single point, 3 runs (16 atoms): from 13 s (108 k-points, light settings) to 23 s (32 k-points, spin-polarised) on 4 vCPUs (AMD EPYC), summing to 58 s.", "Our DFT code, r²SCAN single point (16 atoms, 320 k-points): 9 s on 16 vCPUs (AMD EPYC).", "Our DFT code, r²SCAN relaxation (16 atoms, 196 k-points, 5 steps): 21 s on 16 vCPUs (AMD EPYC).", "Our DFT code, r²SCAN single point with band energies (16 atoms, 196 k-points, bands at 98 k-points): 17 s on 16 vCPUs (AMD EPYC).", "Together these used 16 vCPU-minutes."]}}